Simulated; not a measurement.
{"film": "amorphous In–Zn oxide (In:Zn = 5:1)", "defect": "one H in an oxygen vacancy", "method": "Plane-wave PAW DFT in VASP 6.6.1, with the potentials In_d, Ga_d_GW, Zn, O and H, at 450 eV, in a periodic amorphous cell of about 72 metal atoms, made self-consistent at the one k-point (¼, ¼, ¼). Each run begins with a rough one in PBEsol, which in a charged cell gives a BRMIX warning, as it starts from neutral atoms. Every run is a single point at a structure that r²SCAN relaxed in our DFT code, in a cell that a learned potential had quenched. A defect's structure is a minimum from a search about one site. It needn't be the lowest there, nor its charge the stable one. The cell has one defect for about 100 O, and a uniform background cancels any charge. Its O are matched to the perfect film's by the least movement, which also names any vacant site, and a distance from the defect is from the nearest of that site and its H. r²SCAN and LAK are meta-GGAs, and HSE06 is a screened hybrid. A quadrupole coupling, as NMR sees it, is C_Q = eQV_zz/h, where V_zz is the largest principal value in size of the electric field gradient at the nucleus, with the atoms at rest and no spin. η is that tensor's asymmetry, from 0 to 1, and near 1 the sign of C_Q means little. Q is 2.85783 for ²H, −25.58 for ¹⁷O, 772 for ¹¹⁵In, 107 for ⁷¹Ga and 122 for ⁶⁷Zn, in mb (Pyykkö, Mol. Phys. 116, 1328, 2018), the last good to 8%. The cores are frozen, so their polarisation is left out. The atoms described are any H, any hydroxyl's O, the nearest metal to any H on metal and, where electrons are trapped, the nearby metal or pair of metals whose spheres gain most s electrons in r²SCAN. Beside an H, those must also match the metals that hold the electrons in our DFT code. If that leaves no O or no metal, the most changed one is added, which is that within 4 Å whose 1s level the defect moves most, up or down. In, Ga and Zn count as bonded to O within 2.65, 2.35 and 2.5 Å, and to H within 2.45, 2.2 and 2.25, and H to O within 1.3.", "film's_making": "The film is modelled by 7 cubic, periodic and stoichiometric cells of 174 atoms, with no surface and no hydrogen of their own. A learned potential cooled each from a melt, at 30 K/ps from 1,900 to 700 K, at no pressure. Most compositions were cooled more slowly, but those like this one then tend to crystallise. 1 more of this film's cells was dropped for beginning to crystallise. r²SCAN relaxed the cells to zero pressure, though a cube keeps a shear stress of about 1 GPa, and aged them: it put a vacancy (neutral, and +2) or a proton at each O, or a hydride beside each metal atom, relaxed, undid that and relaxed again, and kept any form that was over 0.04 eV lower with no O–O or metal–metal bond. A wider search can still find lower ones. A sputtered or ALD film isn't made so, and its structure may differ.", "known_errors": "Against PySCF's r²SCAN with all electrons in 11 small molecules, the gradients at In, Ga and Zn were on average 10 to 12% too small with the usual potentials, and 2 to 4% with semicore ones, which free the next s and p shells. With either they were about 4% too small at O, and 3% too large at H. In four cells of amorphous InGaZnO₄, semicore potentials raised In's by 10%, Ga's by 9% and Zn's by 4%. No value here is corrected for that. In five defects' cells with the usual potentials, a cutoff of 600 eV or four k-points moved an element's in r²SCAN by under 1% on average. No larger cell was tried, and no second code has repeated a film.", "lab_check": "Against seven measured couplings of Zn, Ga and O in crystalline oxides and hydroxides, r²SCAN's median miss was 20%, which misses our bar of 15%, LAK's 20% and HSE06's 18%. r²SCAN's were 20 to 26% too small at three Ga, 43% at the one Zn, and up to 17% too large at three O. With semicore potentials, which we tried afterwards, its median miss was 18%. We found none at In or H, or in a film.", "series": "Quadrupole couplings: single H atoms in oxygen vacancies in amorphous In–Zn oxide (In:Zn = 5:1)", "cell": {"name": "cell 2, site 136", "atoms_with_no_defect": "In60 Zn12 O102", "side_Å": 13.31, "film's_density_g/cm³": 6.63}, "charge": "−1", "hydrogen_is": "H on metal", "metals_about_the_vacant_site_in_the_perfect_film": "In4", "atoms_within_4_Å_of_the_defect_or_described_below,_by_their_numbers_in_this_cell,_xyz_in_Å": "the vacant site: 0.43 0.57 0.45; H 173: 0.00 0.00 0.00; In 6: -0.60 0.40 -1.60; In 49: -0.74 0.96 1.85; In 59: 1.97 1.35 1.45; O 101: -1.22 -1.67 -1.88; In 50: 2.37 -1.00 -1.10; O 116: 1.48 0.48 -2.38; O 79: 1.89 -2.07 0.67; O 107: 3.30 0.61 0.06; O 172: -0.98 3.15 0.99; O 128: -2.42 1.51 -1.08; O 110: 2.01 3.03 -0.43; O 138: -1.11 -1.10 2.70; O 72: -2.86 0.74 1.51; O 167: 2.73 0.11 3.08; O 103: -0.30 2.99 -2.14; O 163: 2.10 3.14 2.51; Zn 68: 1.62 2.61 -2.41; Zn 60: -2.94 -1.14 1.99; In 18: 0.34 4.25 -0.32; O 129: 1.66 -2.68 -2.12; Zn 64: 1.28 -3.60 -0.40; O 121: -1.44 0.56 -3.51; O 165: -0.59 1.33 4.08; In 8: -0.39 -3.08 2.39; O 150: -3.27 -2.19 0.34; In 12: -1.96 -3.36 -0.88; O 75: -0.48 -3.93 0.52", "about_this_form": ["In r²SCAN this form's highest filled level lies over the conduction edge or within 0.3 eV of it, so in a larger cell the band may take its electrons.", "Its H is bonded as at charge +1, and metals nearby trap the two further electrons. Except in Ga-rich films with no In, such forms nearly always lie over their site's form at +1 in HSE06, even with the Fermi level at the conduction edge."], "nuclei": [{"nucleus": "²H of atom 173", "is": "an H on metal", "neighbours_(and_how_many_O_each_metal_has)": "In at 1.75 Å (4 O), In at 2.21 Å (4 O); nearest O at 2.79 and 2.85 Å", "C_Q_MHz": {"r²SCAN": 0.053, "LAK": 0.055, "HSE06": 0.053}, "η": {"r²SCAN": 0.29, "LAK": 0.3, "HSE06": 0.31}}, {"nucleus": "¹⁷O of atom 110", "is": "the most changed O within 4 Å", "neighbours_(and_how_many_O_each_metal_has)": "Zn at 2.06 Å (5 O), In at 2.07 Å (5 O), In at 2.13 Å (5 O), In at 2.52 Å (4 O)", "from_the_defect_Å": 3.06, "in_the_perfect_film": "Zn at 2.12 Å (5 O), In at 2.14 Å (5 O), In at 2.15 Å (5 O), In at 2.29 Å (5 O)", "moved_from_there_Å": 0.18, "in_the_perfect_film_in_r²SCAN": {"C_Q_MHz": -3.77, "η": 0.93}, "C_Q_MHz": {"r²SCAN": -3.61, "LAK": -3.29, "HSE06": -3.97}, "η": {"r²SCAN": 0.64, "LAK": 0.62, "HSE06": 0.64}}, {"nucleus": "¹¹⁵In of atom 6", "is": "the nearest metal to an H on metal", "neighbours": "O at 2.10, 2.17, 2.20 and 2.23 Å; H at 1.75 Å; nearest metal In at 3.02 Å", "from_the_defect_Å": 1.75, "in_the_perfect_film": "O at 2.13, 2.17, 2.18, 2.18, 2.19 and 2.20 Å; nearest metal In at 2.89 Å", "moved_from_there_Å": 0.43, "in_the_perfect_film_in_r²SCAN": {"C_Q_MHz": -99, "η": 0.28}, "C_Q_MHz": {"r²SCAN": -400, "LAK": -400, "HSE06": -425}, "η": {"r²SCAN": 0.32, "LAK": 0.32, "HSE06": 0.31}}, {"nucleus": "¹¹⁵In of atom 49", "is": "a metal with a share of the trapped electrons", "neighbours": "O at 2.16, 2.26, 2.26 and 2.37 Å; H at 2.21 Å; nearest metal In at 2.77 Å", "from_the_defect_Å": 1.86, "in_the_perfect_film": "O at 2.07, 2.10, 2.12, 2.19 and 2.27 Å; nearest metal Zn at 2.94 Å", "moved_from_there_Å": 0.25, "s_electrons_gained_in_r²SCAN": 0.12, "in_the_perfect_film_in_r²SCAN": {"C_Q_MHz": -113, "η": 0.41}, "C_Q_MHz": {"r²SCAN": -292, "LAK": -307, "HSE06": -320}, "η": {"r²SCAN": 0.3, "LAK": 0.29, "HSE06": 0.3}}, {"nucleus": "¹¹⁵In of atom 59", "is": "a metal with a share of the trapped electrons", "neighbours": "O at 2.06, 2.08, 2.19 and 2.52 Å; nearest metal In at 2.77 Å", "from_the_defect_Å": 2.0, "in_the_perfect_film": "O at 2.02, 2.05, 2.22, 2.22 and 2.29 Å; nearest metal In at 3.28 Å", "moved_from_there_Å": 0.48, "s_electrons_gained_in_r²SCAN": 0.1, "in_the_perfect_film_in_r²SCAN": {"C_Q_MHz": -414, "η": 0.7}, "C_Q_MHz": {"r²SCAN": -231, "LAK": -233, "HSE06": -241}, "η": {"r²SCAN": 0.79, "LAK": 0.87, "HSE06": 0.86}}], "other_atoms_within_4_Å": {"columns": "the atom (and its neighbours), its distance from the defect in Å, C_Q in MHz in the perfect film in r²SCAN, the same here in r²SCAN, LAK and HSE06, and η here in r²SCAN", "rows": ["O 101 (In3Zn, was In4) 2.79 4.40 2.59 2.37 2.75 0.33", "In 50 (5 O, was 6 O) 2.80 231 222 221 236 0.50", "O 116 (In3Zn) 2.85 5.14 4.59 4.29 4.84 0.20", "O 79 (In2Zn, was In3Zn) 2.88 -2.30 3.86 3.44 4.13 0.70", "O 107 (In4, was In3) 2.90 4.36 3.61 3.34 3.76 0.30", "O 172 (In4) 2.99 -2.48 -2.18 -2.12 -2.25 0.24", "O 128 (In4) 3.06 2.03 2.39 2.25 2.54 0.30", "O 138 (In2Zn2) 3.12 2.27 2.06 1.90 2.25 0.26", "O 72 (In2Zn2) 3.31 -3.53 -3.16 -3.04 -3.34 0.76", "O 167 (In3) 3.53 4.18 4.16 3.74 4.37 0.33", "O 103 (In3Zn, was In4Zn) 3.62 -0.76 -1.40 -1.28 -1.48 0.45", "O 163 (In3) 3.69 4.24 4.60 4.23 4.77 0.40", "Zn 68 (5 O) 3.71 22.3 17.2 17.5 17.2 0.95", "Zn 60 (4 O) 3.73 -16.8 -18.7 -18.9 -19.3 0.41", "In 18 (5 O) 3.76 203 236 232 249 0.26", "O 129 (InZn2) 3.80 3.48 -3.36 -3.09 -3.55 0.96", "Zn 64 (4 O) 3.84 28.7 23.7 24.1 24.3 0.61", "O 121 (In4) 3.84 2.31 -1.42 -1.30 -1.52 0.13", "O 165 (In3Zn) 3.84 2.42 -1.46 -1.39 -1.60 0.07", "In 8 (5 O, was 6 O) 3.92 -286 -286 -283 -301 0.84", "O 150 (In3Zn) 3.95 1.98 1.90 1.78 1.94 0.52", "In 12 (6 O) 3.99 -152 111 110 118 0.44", "O 75 (In3Zn) 4.00 -1.62 -1.73 -1.62 -1.86 0.90"]}, "run_times": ["r²SCAN ground state, with core levels and field gradients, in VASP, 2 runs (174 atoms): 627 to 698 s each on 16 vCPUs (AMD EPYC).", "LAK ground state, with core levels and field gradients, in VASP (174 atoms): 797 s on 16 vCPUs (Intel Xeon).", "HSE06 ground state, with core levels and field gradients, in VASP (174 atoms): 3,259 s on 16 vCPUs (AMD EPYC)."]}